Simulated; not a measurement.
{"formula": "Nb5VW4", "space_group": "P4/mmm", "property": "magnetic ground state among collinear orders", "method": {"name": "r²SCAN", "program": "dft", "known_error": "On metals of V to Ni other than oxides and halides in our tests, it told rightly whether a magnet has a net moment or is an antiferromagnet in 82 of 96, made strong magnets' net moments 14% too large on average, and gave moments to 13 of 22 that have no magnetic order. Its competing phases and elements may have used any of our builds. Put on one zero, their energies agreed within 0.13 meV per atom in nine of ten, but about one magnetic run in fifty ended in another state."}, "notes": ["The moments are spins alone, and a site's is that within a sphere whose radius is about 0.4 of its atom's shortest bond.", "A label such as W1 counts that element's sites, in the structure's order.", "The values with spin–orbit coupling rest on a further run, with no atom moved and the spins started along c. All the others leave it out.", "Plain r²SCAN's moments in the antiferromagnetic metals that we tested were about right where the measured ones are large, but 1 to 2 μB too high where those are about 2 μB or less. Plain r²SCAN also gives moments, small or large, to many metals that have no magnetic order."], "caution": "Some of these results are doubtful; see the notes after them.", "values": {"magnetic_order": "antiferromagnetic", "kind_of_order_is_decided_in_this_method": true, "net_moment_μB_per_formula_unit": 0.0, "site_moments_μB": {"V": [1.48, -1.48], "W1": [0.04, -0.04]}, "with_spin_orbit": {"sizes_of_spin_moments_μB": {"V": 1.43}}, "without_it_on_the_same_k_points": {"sizes_of_spin_moments_μB": {"V": 1.42}}, "list_of_orders": [{"order": "the ground state's order (spins opposed in all of the V–V pairs at 3.23 Å, none at 4.56 Å and none at 16.02 Å)", "energy_meV_per_magnetic_atom": -44}, {"order": "spins opposed in all of the V–V pairs at 3.23 Å, none at 4.56 Å and all at 16.02 Å", "energy_meV_per_magnetic_atom": -42}, {"order": "spins opposed in half of the V–V pairs at 3.23 Å, half at 4.56 Å and none at 16.02 Å (1.2 μB on V)", "energy_meV_per_magnetic_atom": -28}, {"order": "spins opposed in half of the V–V pairs at 3.23 Å, all at 4.56 Å and none at 16.02 Å (1.1 μB on V)", "energy_meV_per_magnetic_atom": -14.8}, {"order": "parallel spins (1.0 μB on V)", "energy_meV_per_magnetic_atom": 0}]}, "structure": {"cell": {"a": 3.227, "c": 16.065}, "sites": [["Nb", "1a", 0, 0, 0], ["Nb", "2g", 0, 0, 0.201], ["Nb", "2g", 0, 0, 0.4005], ["V", "1d", 0.5, 0.5, 0.5], ["W", "2h", 0.5, 0.5, 0.1005], ["W", "2h", 0.5, 0.5, 0.3023]], "relaxed_in": "r²SCAN", "starting_structure": "a calculated one from the Alexandria database"}, "ground_state": {"method": "r²SCAN", "program": "dft", "energy_above_hull_meV_per_atom": 46}, "notes_on_the_results": {"notes": ["By their coarse meshes of k-points, the list's energies can be several meV off.", "Spins are opposed in all of the V–V pairs at 3.23 Å and in none at 4.56 Å. The spins form alternating (110) layers, 2.3 Å apart.", "This is the lowest state found from eight collinear starts. The list's distances and energies, per V, are from rougher runs with fewer k-points, on the structure relaxed from parallel spins. With the two compared states relaxed and with the full k-points, this state lies 44 meV per V below parallel spins. The list leaves out further states, from −13.9 up."]}}